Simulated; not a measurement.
{"material": "perovskite SrTiO₃ with 1 Sr vacancy and 1 O vacancy in 4 formula units, in the lowest arrangement found, stress-free", "wanted": "its permittivity, soft modes and gap, as a capacitor's dielectric", "series": ["perovskite SrTiO₃ with n times 1 Sr vacancy and 1 O vacancy, in the lowest arrangement found, stress-free: the share changes"], "method": "Plane-wave PAW DFT in VASP 6.6.1 (a patched build, r10), at 0 K and without spin, in a neutral periodic cell, Sr₃Ti₄O₁₁. It has a cutoff of 600 eV, mostly the GW potentials, a correction for Pulay stress, and 16 k-points, moved a quarter of a step off Γ. The learned potential PET-MAD relaxed all 3 distinct arrangements of the added and missing atoms. It then searched for distortions from 40 shaken starts, and PBEsol relaxed its lowest minimum. Each functional relaxed the atoms and the lattice itself, and went on downhill wherever a vibration at Γ was unstable, alone or with a strain, whose stiffness was taken from the learned potential. So only distortions with this cell's period were tried. Force constants are by central differences: along all 51 directions in PBEsol, and along the soft and polar ones (13 in r²SCAN+rVV10 and 14 in the LDA) in the others, with PBEsol's between the rest. Optical permittivities and Born charges are by perturbation theory, which VASP doesn't have for meta-GGAs. So each permittivity that is labelled r²SCAN+rVV10 has that functional's structure and forces, but PBEsol's optical part and Born charges on that structure. For fields of 1 MV/cm, the atoms are relaxed at fixed strain under the field's forces on their zero-field Born charges, with the symmetry that the field leaves. Gaps are on a finer mesh through Γ. A hybrid's is for the r²SCAN+rVV10 structure, as PBEsol's gap there plus the hybrid's change from it on a coarse mesh. The dielectric-dependent hybrid is PBE0 with its share of exact exchange set to 1 over PBEsol's mean optical permittivity there.", "definitions": "Permittivities are relative and at fixed strain, for one domain with classical ions at 0 K, and have no part from moving walls, hopping defects or carriers. a, b and c are the conventional axes of the ideal perovskite structure, as this cell deforms them. Where it shears them, values along a, b and c are along the three perpendicular directions that lie nearest to them. A mean is a third of the trace. A numerical range is for every force constant being 0.1 eV/Å² stiffer or softer, and a permittivity is given as over a value where a direction that carries a dipole is too flat to resolve. The permittivity between two fields is the change in electric displacement over the change in field, each applied to the relaxed cell. An axis's soft mode is the lowest transverse vibration that gives at least a tenth of the ions' permittivity along it, or else the one that gives most. Where several give about a tenth, a slight change in the forces can change which that is. A negative frequency is an imaginary one. A polar distortion is one that allows a polarisation which the ions on their ideal sites wouldn't, and may be only a dopant's off-centring. Shifts are from the nearest ideal sites, less the anions' mean shift. Their polarisation has no part from the electrons, and includes that of the atoms that move around a dopant or vacancy, which isn't ferroelectricity. Space groups hold within 0.012 Å, and coordinations are Hoppe's effective ones. A cell's framework is the bonds of the cations on Ti's sites, up to 1.3 times each one's mean length. The cell counts as its phase while it keeps most of the ideal framework's bonds, gains few others, and keeps roughly its shape, so it may be tilted, distorted, or rebuilt around a dopant.", "known_errors": ["Against measurements, where the first method is judged by marks that were set beforehand. In these checks alone, a cell with any polar distortion counts as having a 1/ε of 0, since none of the measured crystals is ferroelectric.", "1/ε of titanates and KTaO₃ at room temperature, in r²SCAN+rVV10, PBEsol and the LDA: 5 values are off by a mean 46%, 61% and 32%, or with signs −43%, −61% and −12% (mark 20%). That misses. Scored again afterwards, with each polar cell's own permittivity: 5 values are off by a mean 36%, 42% and 32%, or with signs −33%, −41% and −12%.", "1/ε of rutile, titanates and BaZrO₃ under 50 K, in r²SCAN+rVV10, PBEsol and the LDA: 6 values are off by a mean 32%, 49% and 31%, or with signs −27%, −49% and −2.7% (mark 20%). That misses.", "1/ε between undoped oxides or their axes, in r²SCAN+rVV10, PBEsol and the LDA: 20 changes are off by 23%, 24% and 26% of their mean size (mark 50%); the sign is right in 20, 20 and 20 of 20 (mark 80%). That passes. Scored again afterwards, with each polar cell's own permittivity: 20 changes are off by 24%, 26% and 26% of their mean size; the sign is right in 20, 19 and 20 of 20.", "1/ε with doping or alloying, in rutile, perovskites and MgO, where Al in rutile has only a sign, in r²SCAN+rVV10, PBEsol and the LDA: 7 changes are off by 132%, 122% and 136% of their mean size (mark 50%); the sign is right in 8, 5 and 7 of 10 (mark 80%). That misses. Scored again afterwards, with each polar cell's own permittivity: 7 changes are off by 62%, 72% and 63% of their mean size; the sign is right in 8, 6 and 7 of 10.", "Whether a crystal, alloy or strained film is ferroelectric when cold, in r²SCAN+rVV10, PBEsol and the LDA: it's right in 17, 15 and 17 of 19 (mark 80%). That passes.", "SrTiO₃'s permittivity between ±1 MV/cm at room temperature, from a fit that is probably extrapolated, and which of two directions in rutile a field lowers more, in r²SCAN+rVV10, PBEsol and the LDA: 1 value is off by 39%, 54% and 17%, or with signs 39%, 54% and 17% (mark 30%); the sign is right in 1, 1 and 1 of 1 (mark 100%). That misses.", "Undoped oxides' soft modes at room temperature, in r²SCAN+rVV10, PBEsol and the LDA: 11 values are off by a mean 17%, 27% and 15%, or with signs −14%, −27% and −9% (mark 15%). That misses.", "Undoped oxides' lattice constants at room temperature, in r²SCAN+rVV10, PBEsol and the LDA: 12 values are off by a mean 0.2%, 0.3% and 1.2%, or with signs −0.2%, −0.3% and −1.2% (mark 0.5%). That passes.", "Undoped oxides' optical permittivity, which for the first method is PBEsol's on its structure, in r²SCAN+rVV10, PBEsol and the LDA: 7 values are off by a mean 15%, 16% and 15%, or with signs 15%, 16% and 15% (mark 10%). That misses.", "Undoped oxides' gaps, mostly optical ones, in HSE06, the dielectric-dependent hybrid, r²SCAN+rVV10, PBEsol and the LDA: 18 values are off by a mean 8%, 6%, 29%, 42% and 40%, or with signs −2.6%, 3.0%, −29%, −42% and −40% (mark 10%); 11 changes are off by 38%, 20%, 38%, 48% and 43% of their mean size (mark 50%); the sign is right in 10, 11, 10, 9 and 10 of 11 (mark 80%). That passes.", "Undoped SrTiO₃ is slightly ferroelectric here in r²SCAN+rVV10 and PBEsol, but not in the LDA, so a change that undoes this can raise its permittivity. The real crystal isn't polar even when cold, because of its ions' quantum motion, which is left out here.", "A ferroelectric cell's permittivity is that of one frozen domain. So a dopant or strain that makes it more polar can lower it here, and yet raise it at room temperature, by bringing the Curie point nearer. No such permittivity has a check against measurements.", "A finer k-mesh moved a soft mode's force constant by up to 0.1 eV/Å² in rutile, anatase and SrTiO₃, which is about 3% of a permittivity of 100, and 30% of one of 1,000. Equivalent axes can differ by as much. Four cases were repeated whole on finer meshes, which moved their gaps by under 1%.", "In the first 63 repeats in Quantum ESPRESSO, with other potentials, PBEsol's 1/ε differed by a median 3%. Soft crystals differed more: KTaO₃'s permittivity was about 330 here and 2,500 there, and BaO's 109 and 75.", "A doped cell is one arrangement, and not an average over them. So the arrangement, and the cell's shape, can decide the sign of a change, and of a trend with the share.", "The learned potential slightly favours polar forms. Of the first 135 cells that were searched again from another seed, two ended lower, by 1 and 4 meV per formula unit. "], "doubts": ["Some of these results are doubtful; see the notes after them."], "static_permittivity_along_a_b_c": {"r²SCAN+rVV10": [36.5, 64.5, 19.8], "PBEsol": [37.2, 51.1, 20.5], "LDA": [38.7, 410, 21.9]}, "mean_static_permittivity": {"r²SCAN+rVV10": 40.3, "PBEsol": 36.3, "LDA": 157}, "principal_static_permittivities": {"r²SCAN+rVV10": [18.5, 36.7, 65.7], "PBEsol": [19.1, 37.3, 52.4], "LDA": [21.8, 38.9, 410]}, "optical_permittivity_along_a_b_c": {"PBEsol on the r²SCAN+rVV10 structure": [5.45, 5.05, 5.21], "PBEsol": [5.43, 5.01, 5.21], "LDA": [5.62, 5.22, 5.44]}, "along b (the most polarisable axis in PBEsol)": {"static_permittivity's_numerical_range": {"r²SCAN+rVV10": [61.6, 67.7], "PBEsol": [49.3, 53.0], "LDA": [308, 620]}, "permittivity_between_fields_of_±1_MV_per_cm": {"r²SCAN+rVV10": 119, "PBEsol": 127, "LDA": 97.5}, "polarisation_gained_in_each_field_uC_per_cm2": {"r²SCAN+rVV10": [3.79, 17.02], "PBEsol": [3.33, 18.94], "LDA": [8.54, 8.54]}, "energy_stored_in_each_field_J_per_cm3": {"r²SCAN+rVV10": [1.7, 2.63], "PBEsol": [1.52, 2.81], "LDA": [2.78, 2.78]}}, "soft_mode_along_a_b_c_per_cm": {"r²SCAN+rVV10": [236, 107, 220], "PBEsol": [231, 107, 347], "LDA": [237, 49, 222]}, "its_share_of_the_ions'_permittivity": {"r²SCAN+rVV10": [0.33, 0.15, 0.11], "PBEsol": [0.3, 0.2, 0.27], "LDA": [0.33, 0.96, 0.13]}, "the_cell's_lowest_and_highest_optical_vibration_per_cm": {"PBEsol": [72, 864]}, "gap_eV": {"r²SCAN+rVV10": 2.53, "PBEsol": 2.17, "LDA": 2.02, "HSE06": 3.69, "dielectric-dependent hybrid": 3.89}, "dielectric-dependent_hybrid's_share_of_exact_exchange": 0.191, "space_group": {"r²SCAN+rVV10": "P1, with a polar distortion", "PBEsol": "P1, with a polar distortion", "LDA": "Cm, whose arrangement is itself polar"}, "a_b_c_A": {"r²SCAN+rVV10": [3.795, 3.949, 3.952], "PBEsol": [3.794, 3.953, 3.936], "LDA": [3.771, 3.904, 3.876]}, "angles_deg": {"r²SCAN+rVV10": [89.9, 90.3, 90.0], "PBEsol": [89.8, 90.3, 90.0], "LDA": [90.0, 90.3, 90.0]}, "volume_per_formula_unit_A3": {"r²SCAN+rVV10": 59.22, "PBEsol": 59.03, "LDA": 57.06}, "mean_polar_shift_of_Ti_along_a_b_c_A": {"r²SCAN+rVV10": [-0.061, 0.032, 0.158], "PBEsol": [-0.064, 0.038, 0.156], "LDA": [-0.055, 0.0, 0.13]}, "polarisation_of_the_ions'_shifts_by_formal_charges_uC_per_cm2": {"r²SCAN+rVV10": 25.0, "PBEsol": 25.2, "LDA": 21.9}, "mean_angle_at_the_anions_that_join_octahedra_deg": {"r²SCAN+rVV10": 159.9, "PBEsol": 159.6, "LDA": 160.6}, "what_explains_them_in_r²SCAN+rVV10": {"by_element": {"Sr": {"mean_bond_A": 2.623, "shortest_bond_A": 2.489, "coordination": 9.1, "largest_shift_A": 0.41, "mean_PBEsol_born_charge_along_a_b_c_e": [2.3, 2.6, 2.61]}, "Ti": {"mean_bond_A": 1.892, "shortest_bond_A": 1.812, "coordination": 4.7, "largest_shift_A": 0.28, "mean_PBEsol_born_charge_along_a_b_c_e": [6.33, 5.3, 5.67]}, "O": {"largest_shift_A": 0.58, "mean_PBEsol_born_charge_along_a_b_c_e": [-2.93, -2.63, -2.77]}}, "framework's_bonds": {"ideal": 22, "lost": 0, "new": 0}, "cations_on_the_sites_beside_each_anion_vacancy": ["Ti Ti"], "valence_edge": {"over_the_mean_potential_at_the_oxygen_cores_eV": 122.44, "elements'_shares": {"O": 0.97}}, "conduction_edge": {"over_the_mean_potential_at_the_oxygen_cores_eV": 124.96, "elements'_shares": {"Ti": 0.94}}}, "changes": {"from": "perovskite SrTiO₃, stress-free", "1000 over the mean static permittivity": {"r²SCAN+rVV10": 23.3, "PBEsol": 24.5, "LDA": 4.9, "methods_agree_on_the_sign": "yes"}, "the permittivity between fields of ±1 MV/cm along the most polarisable axis": {"r²SCAN+rVV10": -120.0, "PBEsol": -140.0, "LDA": -97.5, "methods_agree_on_the_sign": "yes"}, "the gap, in eV": {"r²SCAN+rVV10": 0.15, "PBEsol": 0.05, "LDA": 0.04, "HSE06": 0.2, "dielectric-dependent hybrid": 0.47, "methods_agree_on_the_sign": "yes"}}, "r²SCAN+rVV10_structure": {"cell_A": [[3.795, 3.949, -0.006], [3.795, -3.949, -0.016], [0.022, -0.01, -7.903]], "fractional_positions": {"Sr": "0.0070 0.0023 0.5151; 0.0064 0.0062 0.9885; 0.5018 0.5013 0.9559", "Ti": "0.0162 0.4982 0.7251; 0.9537 0.5044 0.2510; 0.5089 0.0059 0.7252; 0.5055 0.9535 0.2509", "O": "0.0196 0.5003 0.4958; 0.0438 0.4817 0.0292; 0.2445 0.2498 0.7506; 0.4997 0.0192 0.4962; 0.4814 0.0451 0.0292; 0.2509 0.7631 0.7646; 0.1932 0.8170 0.2599; 0.7574 0.2585 0.7638; 0.7598 0.7697 0.7607; 0.8179 0.1919 0.2605; 0.6822 0.6818 0.2276"}}, "notes_on_the_results": {"doubts": ["In the LDA a vibration that carries a dipole is so soft that the static permittivity along b (the most polarisable axis in PBEsol) is uncertain by more than 20%.", "The functionals differ more than twofold on the static permittivity along b (the most polarisable axis in PBEsol).", "The cell has a polar distortion in r²SCAN+rVV10 and PBEsol but not in the LDA, so their static permittivities may lie on opposite sides of a polar instability.", "In r²SCAN+rVV10 and PBEsol a field of 1 MV/cm seems to switch the cell to another polarisation or form, which may even lie slightly lower, so the permittivity between the fields includes that jump, and may not be reversible.", "In r²SCAN+rVV10, PBEsol and the LDA the cell is polar, so its permittivity may be a frozen ferroelectric's, and far from that at room temperature."]}, "run_times": ["a search with the learned potential PET-MAD, 3 runs (18 to 24 atoms): 63 to 174 s each on 16 vCPUs (AMD EPYC).", "PBEsol relaxation in VASP, 8 runs (18 to 24 atoms): 125 to 577 s each on 16 vCPUs (AMD EPYC, Intel Xeon).", "PBEsol forces on displaced atoms in VASP, 15 runs (18 to 24 atoms): 512 to 1,370 s each on 16 vCPUs (AMD EPYC, Intel Xeon).", "r²SCAN+rVV10 relaxation in VASP, 4 runs (18 to 24 atoms): 293 to 1,492 s each on 16 vCPUs (AMD EPYC, Intel Xeon).", "PBEsol permittivity and Born charges by perturbation theory in VASP, 4 runs (18 to 24 atoms): 598 to 1,308 s each on 16 vCPUs (AMD EPYC).", "r²SCAN+rVV10 forces on displaced atoms in VASP, 9 runs (18 to 24 atoms): 593 to 1,240 s each on 16 vCPUs (AMD EPYC, Intel Xeon).", "r²SCAN+rVV10 relaxation under constant forces in VASP, 3 runs (18 atoms): 708 to 1,218 s each on 16 vCPUs (AMD EPYC, Intel Xeon).", "r²SCAN+rVV10 levels on a fine mesh in VASP (18 atoms): 268 s on 16 vCPUs (AMD EPYC).", "PBEsol relaxation under constant forces in VASP, 2 runs (18 atoms): 179 to 470 s each on 16 vCPUs (AMD EPYC, Intel Xeon).", "PBEsol levels on a fine mesh in VASP, 4 runs (18 to 24 atoms): 120 to 295 s each on 16 vCPUs (AMD EPYC, Intel Xeon).", "LDA relaxation in VASP, 3 runs (18 to 24 atoms): 367 to 877 s each on 16 vCPUs (AMD EPYC).", "LDA forces on displaced atoms in VASP, 5 runs (18 to 24 atoms): 135 to 594 s each on 16 vCPUs (AMD EPYC, Intel Xeon).", "LDA permittivity and Born charges by perturbation theory in VASP (18 atoms): 666 s on 16 vCPUs (AMD EPYC).", "LDA relaxation under constant forces in VASP (18 atoms): 242 s on 16 vCPUs (Intel Xeon).", "LDA levels on a fine mesh in VASP (18 atoms): 133 s on 16 vCPUs (Intel Xeon).", "HSE06 single point in VASP, 3 runs (18 to 24 atoms): 357 to 667 s each on 32 vCPUs (AMD EPYC).", "dielectric-dependent hybrid single point in VASP (18 atoms): 277 s on 32 vCPUs (Intel Xeon)."]}